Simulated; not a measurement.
{"formula": "CeHf7O16", "space_group": "P1", "property": "Seebeck coefficient against doping and temperature", "of": {"carriers": "holes"}, "method": {"name": "Boltzmann equation at a constant relaxation time, on HSE06's bands with spin–orbit coupling, as our own script fitted them to its levels and r²SCAN's", "program": "The DFT code and BoltzTraP2 26.3.1", "known_error": "In our only tests with gaps over 1 eV in r²SCAN, on three oxides and TiCoSb, whose gaps reach 2.2 eV, it fell short of all 14 measured coefficients, typically by a third."}, "notes": ["BoltzTraP2 interpolated the bands from 120 k-points that symmetry leaves distinct, and misses further points near the edges by about 1 meV.", "Each mass is that of one parabolic band with as many holes and the same conductivity or Seebeck coefficient.", "The values without an axis are for grains of all orientations side by side. In so low a symmetry the axes are the conductivity's principal ones, which are found anew at each doping and temperature.", "While one sign of carrier conducts, the coefficient depends on how the relaxation time changes with energy, and not on its length. The second set of values has scattering in proportion to the density of states, which in doped crystals missed measurements by more, nearly always falling short, and sometimes had the wrong sign.", "Doping only moves the Fermi level in the static crystal's bands, which is crude at 10²¹ per cm³. Phonon drag and polarons are left out, and whether the crystal can be so doped or so heated isn't calculated.", "The remaining notes are on the crystal's structure and ground state.", "The gap in r²SCAN is typically 20 to 30% too narrow, by our tests.", "With spin–orbit coupling a gap in r²SCAN is usually too narrow, so it needn't be nearer the real one than the gap without."], "caution": "Some of these results are doubtful; see the notes after them.", "structure": {"cell": {"a": 7.175, "b": 7.263, "c": 7.323, "alpha": 60.39, "beta": 60.82, "gamma": 89.68}, "sites": [["Ce", "1a", 0.0023, 0.0022, -0.0019], ["Hf", "1a", 0.0262, 0.5426, 0.9484], ["Hf", "1a", 0.0468, 0.026, 0.4463], ["Hf", "1a", 0.4942, 0.0048, 0.5104], ["Hf", "1a", 0.5095, 0.4938, 0.0093], ["Hf", "1a", 0.522, 0.0413, 0.9453], ["Hf", "1a", 0.5367, 0.5188, 0.4494], ["Hf", "1a", 0.9918, 0.5157, 0.5098], ["O", "1a", 0.0025, 0.3403, 0.8346], ["O", "1a", 0.1247, 0.8931, 0.7357], ["O", "1a", 0.1734, 0.8742, 0.2228], ["O", "1a", 0.1776, 0.3576, 0.1166], ["O", "1a", 0.3072, 0.4824, 0.3537], ["O", "1a", 0.3712, 0.6757, 0.6178], ["O", "1a", 0.4018, 0.1703, 0.697], ["O", "1a", 0.4065, 0.116, 0.2439], ["O", "1a", 0.4896, 0.8112, 0.8515], ["O", "1a", 0.6162, 0.3974, 0.7494], ["O", "1a", 0.6561, 0.8439, 0.1289], ["O", "1a", 0.6726, 0.3887, 0.2016], ["O", "1a", 0.8153, 0.0088, 0.3499], ["O", "1a", 0.8731, 0.1701, 0.6353], ["O", "1a", 0.8761, 0.6771, 0.7083], ["O", "1a", 0.8963, 0.6036, 0.2544]], "relaxed_in": "r²SCAN", "starting_structure": "an ordered model of a disordered alloy, made by putting other elements into a structure from the Materials Project or the Crystallography Open Database and relaxing it with the learned potential PET-OMat"}, "values": {"net_doping_per_cm3": [1e+18, 1e+19, 1e+20, 1e+21], "seebeck_coefficient_microvolt_per_K": {"300 K": [618, 420, 233, 104], "600 K": [737, 539, 343, 164], "900 K": [790, 591, 394, 201]}, "seebeck_coefficient_with_scattering_by_density_of_states_microvolt_per_K": {"300 K": [540, 343, 154, 13], "600 K": [647, 449, 253, 77], "900 K": [712, 514, 317, 128]}, "seebeck_coefficient_by_axis_microvolt_per_K": {"best conducting": {"300 K": [623, 426, 239, 110], "600 K": [741, 543, 347, 166], "900 K": [788, 589, 391, 197]}, "second": {"300 K": [607, 409, 221, 92], "600 K": [721, 523, 328, 150], "900 K": [780, 582, 384, 194]}, "third": {"300 K": [613, 416, 228, 94], "600 K": [743, 545, 350, 178], "900 K": [815, 617, 420, 234]}}, "conductivity_over_relaxation_time_1e18_per_ohm_m_s": {"300 K": [0.012, 0.11, 1.1, 8.0], "600 K": [0.0072, 0.072, 0.7, 5.8], "900 K": [0.0049, 0.049, 0.48, 4.2]}, "conductivity_over_relaxation_time_by_axis_1e18_per_ohm_m_s": {"best conducting": {"300 K": [0.022, 0.21, 2.1, 16], "600 K": [0.014, 0.14, 1.4, 12], "900 K": [0.0096, 0.096, 0.94, 8.4]}, "second": {"300 K": [0.0086, 0.085, 0.8, 5.2], "600 K": [0.0048, 0.047, 0.46, 3.6], "900 K": [0.003, 0.03, 0.29, 2.5]}, "third": {"300 K": [0.0045, 0.045, 0.42, 2.8], "600 K": [0.0028, 0.028, 0.27, 2.2], "900 K": [0.002, 0.02, 0.2, 1.8]}}, "fermi_level_below_the_valence_band_top_eV": {"300 K": [-0.12, -0.06, 0.0, 0.1], "600 K": [-0.32, -0.2, -0.08, 0.06], "900 K": [-0.55, -0.37, -0.19, 0.0]}, "conductivity_mass_in_electron_masses": {"300 K": [2.4, 2.5, 2.6, 3.5], "600 K": [3.9, 3.9, 4.0, 4.8], "900 K": [5.8, 5.8, 5.9, 6.7]}, "seebeck_mass_in_electron_masses": {"300 K": [2.6, 2.6, 2.7, 3.8], "600 K": [3.3, 3.3, 3.3, 3.5], "900 K": [3.3, 3.3, 3.3, 3.2]}, "highest_power_factor_over_relaxation_time_1e10_W_per_m_K2_s": {"300 K": 8.7, "600 K": 16, "900 K": 17}, "doping_at_that_power_factor_per_cm3": {"300 K": 1e+21, "600 K": 9e+20, "900 K": 1e+21}, "seebeck_coefficient_at_that_power_factor_microvolt_per_K": {"300 K": 104, "600 K": 172, "900 K": 201}, "gap_of_these_bands_eV": 3.56}, "ground_state": {"method": "r²SCAN", "program": "dft", "energy_above_hull_meV_per_atom": 44, "magnetic_order": "none"}, "notes_on_the_results": {"notes": ["The bands are r²SCAN's, corrected by a fit to HSE06's own levels at 44 k-points. Near the edges the fit misses a point that is left out of it by about 3 meV, on average.", "The bands have a gap of 3.56 eV, against a gap of 2.04 eV in r²SCAN with spin–orbit coupling. HSE06 places f bands only roughly, so these results would be unreliable if the narrow f bands of Ce lay near a band edge, which this calculation doesn't tell.", "Within 0.3 eV of their top, the valence bands have maxima at Γ (one valley), at Γ (one valley, 0.11 eV lower) and at Γ (one valley, 0.28 eV lower).", "The highest power factor is sought among the dopings of 10¹⁷ to 10²¹ per cm³ that give the coefficient the carriers' own sign, and leave the Fermi level within 0.5 eV of the gap. At 300 and 900 K it is still rising at one of those limits.", "The remaining notes are on the crystal's structure and ground state.", "The ground state's band edges weren't searched for again with spin–orbit coupling, so its gap with that may be too wide."]}, "run_times": {"this_property": ["r²SCAN+SOC single point with band energies, 6 runs (24 atoms, 36 k-points): from 2.5 min (bands at 14 k-points) to 3.6 min (bands at 38 k-points) on 16 vCPUs (AMD EPYC), summing to 19 min.", "Gaussian-process model of a hybrid's correction to the bands, 3 runs: 1 to 3 s each on 4 vCPUs, summing to 6 s.", "HSE06+SOC single point with band energies, 5 runs (24 atoms, 3×3×3 k-mesh, bands at 6 k-points, light settings): 14 to 16 min each on 32 vCPUs (AMD EPYC), summing to 74 min.", "BoltzTraP2, band interpolation and Boltzmann transport (24 atoms, 38 bands, 120 irreducible k-points): 11 s on 4 vCPUs (Intel Xeon).", "BoltzTraP2, band interpolation and search for valleys (24 atoms, 38 bands, 120 irreducible k-points): 3 s on 4 vCPUs (Intel Xeon).", "Together these used 45 vCPU-hours."]}}